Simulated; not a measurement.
{"formula": "C15H16ClCuN3O2", "space_group": "P-1", "property": "relaxed structure and formation energy", "method": {"name": "r²SCAN+rVV10", "program": "dft", "known_error": "On molecular and organic crystals with hydrogen in our tests, none with a Hubbard U, it put 14 formation energies 0.1 eV per atom below their measured enthalpies, and made volumes 5% too small, on average. Its competing phases and elements may have used any of our builds. Put on one zero, their energies agreed within 0.13 meV per atom in nine of ten, but about one magnetic run in fifty ended in another state."}, "notes": ["The hull is built from a list of measured and predicted phases of these elements, in the same method. Most of those were relaxed by a learned potential and then loosely by DFT, which in a few left the potential's cell as it was.", "In our tests the cohesive energies of 22 transition metals missed by 0.4 eV per atom on average, and a compound carries its elements' errors in proportion.", "The formation energy leaves out zero-point energy, which matters with so much hydrogen.", "The cohesive energy is relative to free atoms, and not to free molecules.", "An organic compound can lie far above the hull and still keep, since its bonds change only over high barriers.", "The groups are judged by their atoms' distances, and leave out bonds to metals.", "A label such as N1 counts that element's sites, in the structure's order.", "The formation energy is relative to N₂ molecules, H₂ molecules, fcc Cu, graphite, O₂ molecules and Cl₂ molecules.", "Our list of phases has no other structure of this formula, so none was compared.", "r²SCAN binds monovalent Cu in oxides too weakly against divalent Cu and the metal, by about 0.1 eV for each Cu atom in our test against measurement. So it makes Cu₂O unstable against CuO and Cu, though the real one is stable. r²SCAN binds monovalent Cu in halides too weakly against divalent Cu and the metal, by 0.3 to 0.5 eV for each Cu atom in our tests against measurement. So it makes the real CuCl, CuBr and CuI unstable, and halides with less Cu too stable.", "Without a U, the gap in r²SCAN+rVV10 of a compound with moments on an open d shell can be several times too narrow.", "r²SCAN+rVV10 can choose the wrong magnetic order, or give one to a crystal that really has none."], "caution": "Some of these results are doubtful; see the notes after them.", "values": {"formation_energy_eV_per_atom": -0.154, "energy_above_hull_meV_per_atom": 223, "cohesive_energy_eV_per_atom": 4.85, "band_gap_eV": 1.7, "gap_is_direct": false, "least_direct_gap_eV": 1.91, "density_g_per_cm3": 1.71, "volume_Å3_per_atom": 9.42, "magnetic_order": "ferromagnetic", "kind_of_order_is_decided_in_this_method": false, "net_moment_μB_per_formula_unit": 1.0, "covalent_groups_of_non_metals_per_formula_unit": {"C14H12N3O": 1, "CH4O": 1}, "dimensions_of_bonding": 0, "is_polar": false, "nearest_neighbours_Å": {"H–O": 0.99, "H–C": 1.08, "C–O": 1.28, "N–C": 1.3, "C–C": 1.39, "N–Cu": 1.93, "Cu–Cl": 2.23}, "neighbours": {"N1": "2 C at 1.33 and 1.36 Å (120° apart) and 1 Cu at 1.99 Å", "N2": "1 C at 1.30 Å, 1 N at 1.35 Å (C–N–N 124°) and 1 Cu at 1.93 Å", "N3": "1 C at 1.34 Å and 1 N at 1.35 Å (C–N–N 108°)", "H1, H2, H3, H4, H5, H6, H7, H8, H9, H10, H11, H13, H14, H15 and H16": "1 C at 1.08 to 1.10 Å", "H12": "1 O at 0.99 Å, facing 1 N at 1.84 Å (O–H···N 170°)", "Cu": "2 N at 1.93 and 1.99 Å, 2 O at 1.97 and 2.24 Å and 1 Cl at 2.23 Å [distorted CuN₂O₂Cl square pyramid]", "C1, C2, C4, C9, C11, C12, C14 and C15": "1 H at 1.08 to 1.09 Å and 2 C at 1.39 to 1.40 Å (C–C–C 119 to 121°)", "C3": "1 H at 1.09 Å, 1 N at 1.33 Å and 1 C at 1.39 Å (N–C–C 122°)", "C5 and C7": "1 N at 1.30 to 1.36 Å and 2 C at 1.39 to 1.48 Å", "C6": "3 H at 1.09 Å and 1 C at 1.48 Å", "C8": "1 O at 1.28 Å, 1 N at 1.34 Å and 1 C at 1.47 Å", "C10": "3 C (2 at 1.40 and 1 at 1.47 Å)", "C13": "3 H (2 at 1.09 and 1 at 1.10 Å) and 1 O at 1.42 Å", "O1": "1 C at 1.28 Å and 1 Cu at 1.97 Å (C–O–Cu 111°)", "O2": "1 H at 0.99 Å, 1 C at 1.42 Å and 1 Cu at 2.24 Å (C–O–Cu 120°)", "Cl": "1 Cu at 2.23 Å"}, "lowest_mixture_of_other_formulas": [{"formula": "C", "share_of_atoms": 0.382}, {"formula": "NH3·H2O", "space_group": "Pbca", "share_of_atoms": 0.368, "formation_energy_eV_per_atom": -0.675}, {"formula": "NH4Cl", "space_group": "P-43m", "share_of_atoms": 0.158, "formation_energy_eV_per_atom": -0.706, "structure_is_from": "the Materials Project"}, {"formula": "CH4", "space_group": "I-43m", "share_of_atoms": 0.066, "formation_energy_eV_per_atom": -0.258, "structure_is_from": "the Materials Project"}, {"formula": "Cu", "share_of_atoms": 0.026}], "energy_above_that_mixture_meV_per_atom": 223}, "structure": {"cell": {"a": 7.043, "b": 9.269, "c": 11.142, "alpha": 85, "beta": 86.08, "gamma": 81.57}, "sites": [["N", "2i", 0.1696, 0.1282, 0.2366], ["N", "2i", 0.2211, 0.0446, 0.4572], ["N", "2i", 0.2574, 0.9719, 0.5658], ["H", "2i", 0.1333, 0.3962, 0.508], ["H", "2i", 0.1275, 0.3251, 0.9714], ["H", "2i", 0.1366, 0.5282, 0.1071], ["H", "2i", 0.1476, 0.0689, 0.066], ["H", "2i", 0.131, 0.2462, 0.6179], ["H", "2i", 0.163, 0.4683, 0.3242], ["H", "2i", 0.242, 0.8825, 0.792], ["H", "2i", 0.2455, 0.1248, 0.8542], ["H", "2i", 0.3517, 0.2921, 0.5536], ["H", "2i", 0.3201, 0.704, 0.965], ["H", "2i", 0.3808, 0.5452, 0.5502], ["H", "2i", 0.3893, 0.0475, 0.6774], ["H", "2i", 0.4407, -0.012, 0.8971], ["H", "2i", 0.4345, 0.4431, 0.93], ["H", "2i", 0.469, 0.1754, 0.8899], ["H", "2i", 0.4661, 0.3627, 0.7229], ["Cu", "2i", 0.2112, 0.9293, 0.322], ["C", "2i", 0.1408, 0.3037, 0.0677], ["C", "2i", 0.1439, 0.4151, 0.1426], ["C", "2i", 0.1532, 0.1609, 0.119], ["C", "2i", 0.1588, 0.3816, 0.2658], ["C", "2i", 0.1734, 0.236, 0.3113], ["C", "2i", 0.2028, 0.2864, 0.5344], ["C", "2i", 0.1982, 0.186, 0.4385], ["C", "2i", 0.2683, 0.8278, 0.5537], ["C", "2i", 0.2961, 0.7698, 0.777], ["C", "2i", 0.3135, 0.7251, 0.6598], ["C", "2i", 0.3387, 0.6685, 0.874], ["C", "2i", 0.372, 0.5777, 0.6415], ["C", "2i", 0.4017, 0.095, 0.8481], ["C", "2i", 0.4, 0.5222, 0.8544], ["C", "2i", 0.4166, 0.4764, 0.738], ["O", "2i", 0.2442, 0.7742, 0.455], ["O", "2i", 0.4716, 0.0953, 0.7254], ["Cl", "2i", 0.1313, 0.7975, 0.18]], "relaxed_in": "r²SCAN+rVV10", "before_relaxation": {"source": "a measured one from the Crystallography Open Database", "space_group": "P-1", "cell": {"a": 7.25, "b": 9.41, "c": 11.182, "alpha": 85.32, "beta": 86.29, "gamma": 81.04}, "sites": [["N", "2i", 0.1665, 0.1318, 0.2382], ["N", "2i", 0.2195, 0.047, 0.4571], ["N", "2i", 0.2553, 0.973, 0.5676], ["H", "2i", 0.1162, 0.3765, 0.5163], ["H", "2i", 0.1246, 0.3315, 0.9893], ["H", "2i", 0.1333, 0.5142, 0.1178], ["H", "2i", 0.1438, 0.0944, 0.0677], ["H", "2i", 0.1468, 0.2412, 0.6131], ["H", "2i", 0.1605, 0.4534, 0.3243], ["H", "2i", 0.2493, 0.868, 0.7904], ["H", "2i", 0.2668, 0.1372, 0.8423], ["H", "2i", 0.3235, 0.3026, 0.5469], ["H", "2i", 0.3287, 0.6992, 0.9496], ["H", "2i", 0.383, 0.5549, 0.5582], ["H", "2i", 0.3985, 0.0706, 0.6797], ["H", "2i", 0.4216, 0.009, 0.8909], ["H", "2i", 0.4344, 0.4587, 0.9147], ["H", "2i", 0.4612, 0.1722, 0.8836], ["H", "2i", 0.464, 0.3858, 0.7184], ["Cu", "2i", 0.2085, 0.9322, 0.3211], ["C", "2i", 0.1362, 0.3088, 0.0731], ["C", "2i", 0.1412, 0.4166, 0.1488], ["C", "2i", 0.1484, 0.1682, 0.1201], ["C", "2i", 0.1579, 0.3804, 0.2708], ["C", "2i", 0.1708, 0.2377, 0.3139], ["C", "2i", 0.1957, 0.2849, 0.5375], ["C", "2i", 0.1966, 0.1859, 0.4409], ["C", "2i", 0.2654, 0.8321, 0.5516], ["C", "2i", 0.2935, 0.7704, 0.7752], ["C", "2i", 0.3113, 0.7291, 0.6577], ["C", "2i", 0.34, 0.6699, 0.8698], ["C", "2i", 0.3731, 0.5847, 0.6378], ["C", "2i", 0.4013, 0.1028, 0.8449], ["C", "2i", 0.403, 0.5271, 0.8491], ["C", "2i", 0.4203, 0.4837, 0.7329], ["O", "2i", 0.2414, 0.7789, 0.4535], ["O", "2i", 0.4808, 0.0882, 0.725], ["Cl", "2i", 0.131, 0.8055, 0.1767]]}}, "measured": ["Measured at 110 K: a = 7.250 Å, b = 9.410 Å, c = 11.182 Å, α = 85.32°, β = 86.29° and γ = 81.04° (Alagesan et al., Dalton transactions, 2013; COD 7022945). The relaxed volume is 4.6% smaller. In the measured cell, the relaxed fractional coordinates put every atom but H within 0.10 Å of its measured place, and every H within 0.25 Å. A measured place of H is often rough, above all where it was found with X-rays, which hardly see H and put it too near the atom that it is bonded to."], "notes_on_the_results": {"notes": ["DFT reaches this structure both by itself and after a learned potential has taken the relaxation's first steps. No distortion of lower symmetry was looked for, except any that an order of spins or orbitals brings, so the crystal may be unstable against one.", "The lowest orders that were compared lie within 1 meV per magnetic atom of each other, so in this method the crystal would order only below about 10 K, if at all, unless other pairs of spins couple more strongly.", "The strongest bonds, judged by their lengths, form separate CuC₁₅O₂N₃H₁₆Cl groups, and the shortest contact between those is N–H at 1.84 Å. Between atoms other than H it is N–O at 2.82 Å.", "The magnetic order is undecided, since the lowest states are too close to rank with confidence.", "The band gap runs from the top of the valence bands at a point near k = (0.13, −0.42, 0.17) in the majority spin to the bottom of the conduction bands at the zone-boundary point k = (0, 0, 0.5) in the other. The least direct gap within one spin lies at a point near k = (0.27, −0.17, 0.17). Here k is in the reciprocal axes of the conventional cell."]}, "run_times": {"relaxation_and_ground_state": ["The learned potential PET-MAD, first guess at the structure, which DFT may not use (76 atoms): 37 s on 4 vCPUs (Intel Xeon).", "r²SCAN+rVV10 single point, 24 runs: from 7 s (76 atoms, 12 k-points, light settings) to 56 s (76 atoms, 16 k-points, spin-polarised, light settings) on 16 vCPUs, summing to 9.2 min.", "r²SCAN+rVV10 relaxation, 5 runs (76 atoms, spin-polarised): from 35 s (18 k-points, 2 steps) to 2.5 min (60 k-points, 2 steps) on 16 vCPUs, summing to 6.7 min.", "r²SCAN+rVV10 single point with band energies, 2 runs (76 atoms, 60 k-points, spin-polarised): 2.0 min (bands at 37 k-points) and 2.6 min (bands at 67 k-points) on 16 vCPUs (Intel Xeon).", "Together these used 5.5 vCPU-hours."]}}